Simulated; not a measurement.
{"formula": "KCeThTe6", "space_group": "Amm2", "property": "Bader charges", "method": {"name": "r²SCAN+rVV10, with Bader's analysis of the density", "program": "our DFT code", "known_error": "In our tests on over 100 crystals, our DFT code's and VASP's mean charges of an element differed by 0.01 e in the median, and by about 0.3 e at most, in perchlorates, where our DFT code's match a calculation with all the electrons."}, "notes": ["Sites are numbered by element in the order of the structure's list, and are given only where an element's atoms differ by 0.05 e or more.", "A Bader charge is not an oxidation state: in a salt it's usually smaller, and in an alloy it also counts how the atoms share the space.", "Our own script averages the atoms' charges, and gives any maximum of the density on a bond between two like atoms of a non-metal or metalloid to those atoms.", "Electrons between the atoms, as in an electride, count as an atom's unless the density has a maximum there.", "The values leave out spin–orbit coupling.", "The remaining notes are on the crystal's structure and ground state.", "r²SCAN leaves the 4f electron of trivalent Ce at the Fermi level, which can make an insulator a metal. A partly filled 4f shell has several states in r²SCAN, and a calculation can end in one that is up to 0.1 eV per atom above the lowest.", "r²SCAN+rVV10 can give a metal moments that are too large, or that the real one lacks, and can choose the wrong order."], "caution": "The crystal's structure or ground state is in some doubt; see the notes after the results.", "values": {"mean_charges_e": {"K": 0.81, "Ce": 1.67, "Th": 2.0, "Te": -0.75}, "charges_of_unlike_sites_e": {"Te1": -0.98, "Te2": -0.98, "Te3": -0.62, "Te4": -0.64}, "mean_basin_volumes_Å3": {"K": 22.5, "Ce": 21.2, "Th": 23.0, "Te": 41.1}}, "structure": {"cell": {"a": 6.068, "b": 4.426, "c": 23.761}, "sites": [["K", "2a", 0, 0, 0], ["Ce", "2a", 0, 0, 0.1806], ["Th", "2b", 0.5, 0, 0.8218], ["Te", "2a", 0, 0, 0.777], ["Te", "2b", 0.5, 0, 0.227], ["Te", "4c", 0.2456, 0, 0.6034], ["Te", "4c", 0.2587, 0, 0.4005]], "relaxed_in": "r²SCAN+rVV10", "starting_structure": "a calculated one, made by putting other elements into a structure from the Materials Project or the Crystallography Open Database and relaxing it with the learned potential PET-OMat"}, "ground_state": {"method": "r²SCAN+rVV10", "program": "our DFT code", "energy_above_hull_meV_per_atom": 23, "magnetic_order": "antiferromagnetic", "kind_of_order_is_decided_in_this_method": false}, "notes_on_the_results": {"notes": ["The remaining notes are on the crystal's structure and ground state.", "The magnetic order is undecided, since the lowest states are too close to rank with confidence."]}, "run_times": {"this_property": ["Our DFT code, r²SCAN+rVV10 single point with Bader charges (36 atoms, 96 k-points, spin-polarised): 2.0 h on 32 vCPUs (Intel Xeon)."]}}